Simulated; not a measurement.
{"property": "capture of carriers at a defect's level", "host": "β-Ga₂O₃", "formula": "Ga2O3", "space_group": "C2/m", "defect": "Li on a site of Ga next to Zn on a site of Ga", "symbol": "Li_Ga–Zn_Ga", "level": "(-2/-3)", "lies_on": "site 1 of Ga's 2 kinds (4 O at a mean 1.84 Å in the crystal) and site 2 of Ga's 2 kinds (6 O at a mean 2.00 Å in the crystal)", "method": "Every value is calculated by DFT, and not measured, in our plane-wave PAW DFT code. Each is under its method's name: the screened hybrid HSE06; DD-r²SCAN, which is r²SCAN with a share of 1/ε∞ = 0.265 of unscreened exact exchange; the middle-range hybrid HISS; or plain r²SCAN, whose gap is too narrow. The cell has 170 sites, on r²SCAN's lattice, with one mean-value k-point and smooth cutoffs centred on 510 eV (HSE06 and HISS) and 540 eV (DD-r²SCAN and r²SCAN). Each charge's start came from a search of many sites, shapes and spins in r²SCAN and HSE06, on an earlier build. HSE06 relaxed those starts. To find two states that a downhill path joins, one charge's structure is then given the other charge and relaxed. Each method relaxed both states at those spins, and followed each along the line through the minima, with closed shells kept unpolarised. Lower electronic states were searched for at both minima's structures, and not at the other points. The points take a looser SCF tolerance than the default, which moved a test's energy by under 0.2 meV. Where the carrier leaves its orbital on the defect, the difference of the two curves is extended as a straight line. Levels have Kumagai and Oba's correction (Phys. Rev. B 89, 195205), and count from that method's own band edges. The ions beyond the cell are added, as a second vibration that a point charge displaces, to the relaxation energies, Huang–Rhys factors, light, barriers and cross-sections. Cross-sections follow Alkauskas, Yan and Van de Walle (Phys. Rev. B 90, 075202), on each method's anharmonic curves. All take HSE06's electron–phonon coupling with the bands within 26 meV of the edge, uncorrected for the cell's charge, and a point charge's Sommerfeld factor at HSE06's harmonic mean mass. That analysis is by our own code. There is no spin–orbit coupling, dispersion term, vibrational entropy or narrowing of the gap by vibrations.", "lab_check": {"result": "This kind missed most of the marks that were set before it was compared with measurements. Only its levels passed. The figures are HSE06's, mostly for Si, Ge and GaN, and no gate oxide or silicon nitride was checked.", "levels": "Passed in HSE06 and DD-r²SCAN, and missed in the other two. 55 of 57 were found, and missed by 0.13 eV on average (10% of the gap), and by up to 0.67. DD-r²SCAN's missed by 0.13, HISS's by 0.18 and r²SCAN's by 0.28. Differences within a host missed by 0.14 eV, which is 90% of their mean size, though those over 0.2 eV had the right sign in 93% of pairs. The only three in oxides (Ga₂O₃ and ZnO) were all about 0.4 eV too shallow (34 to 71% of their depth). HSE06's gaps of GaN and AlN are 8% too narrow, and the other hybrids' 5 to 16% too wide. Oxides' gaps may be further off.", "relaxation_energies": "Missed. 20 were too large by 0.17 eV on average (53% of the measured mean), as an offset and not a factor, and the other hybrids' were larger still. In GaN about 0.07 eV of that comes from how the measured ones are defined. Changes within a host were good to 28%, and those over 0.1 eV had the right sign in 96% of pairs. Ten phonon energies were 37% too low, largely as they leave out the ions beyond the cell.", "light": "Missed. All 16 energies were too low, by 0.45 eV on average (17%; DD-r²SCAN's missed by 12% and HISS's by 11%) and by up to 1.3 in ZnO, though changes over 0.2 eV within a host all had the right sign. Ten widths in GaN were within 11% on average, but their order was unreliable.", "cross_sections": "Missed badly. 30 of 44 got a value. The 16 that release under three times their relaxation energy were off by a median factor of 10, and by up to 10⁵. The other 14 were off by a median factor of about 6,000, and by up to 10¹⁰ or more, nearly all too low, as were all 7 at attractive centres.", "barriers": "Missed. The cross-sections' own had a value for only 11, which missed by 0.02 eV on average, or as much as their size. Of the 16 classical barriers on the curves, 8 were under 0.1 eV, and the rest were 0.12 to 2.3 eV. So a high barrier or a small cross-section here doesn't show that the real capture is slow."}, "known_error": "A random sample, of 69 levels of 25 defects, was repeated in HSE06 in a cell about twice as large, at one k-point. In gaps over 2 eV the levels moved by 0.3% of the gap on average, the relaxation energies by 1.5% of their mean and the barriers by 5% of theirs. In narrower gaps those were 1.3%, 7% and 27%, the last mostly in a few cases. Cross-sections typically moved under twofold, but at worst by over 10⁵ (in Ge). By the later, fuller set of those repeats, about one in nine distances between the minima, and one in seven Huang–Rhys factors, moved by 10% or more. Searching 26 crossings in all coordinates changed their barriers by about 20% of their mean, and lowered 5 by over 0.1 eV. In a small cell, VASP's HSE06 repeated 172 sums of the two relaxation energies to 0.3% of their mean in the wider gaps, and to 0.5% in the narrower. In one more it ended in another electronic state, and was 55% higher. A barrier that rests on an extended curve is rough. Searching 61 defects again, with three times the random moves, found a lower state at 7 of their 183 stable charges (4%).", "definitions": "Q is the mass-weighted distance along the straight line from the higher charge's minimum (x = 0) to the lower's (x = 1). A charge's relaxation energy is its energy at the other's structure above its own minimum. Its phonon energy is from the cell's curvature along Q about that minimum, and its Huang–Rhys factor counts the phonons in its relaxation. A barrier on the curves is the least classical energy at which the two states meet, with the carrier at its band's edge. Tunnelling or a crossing off the line can make a real activation energy far lower, and a repulsive centre's field adds to it. Marcus's is (released − λ)²/4λ, for the mean relaxation energy λ, where the two are within twofold. A capture is inverted if it releases more than the final charge's relaxation energy. Light's energies are vertical ones, between the level and that band's edge. They're given where they lie in the gap and both charges keep the carrier on the defect, and don't show that it glows. A width is at half height, for a Gaussian. It takes one vibration along the line for all those in the cell, and so is narrower than they would give wherever soft and stiff ones both take part. A cross-section is for direct capture by many phonons alone, into one final structure, and is the coefficient over √(3kT/m), with the density-of-states mass. It leaves out capture through excited or hydrogen-like states, other vibrations, Auger capture and light, so a real one can be far larger. The carrier is taken to be in its band, though many oxides trap holes by themselves. A host's atom between the sites, with an empty site beside it, has sometimes just swung aside by about 1 Å, with its bonds whole. A small v is a vacancy.", "notes_with_values_in_HSE06_unless_they_name_another_method": ["In this host HSE06 traps a hole with no defect, about 0.24 eV from its band's edge. So a defect binds one only by as much as its level is deeper than that.", "Some of these results are doubtful; see the notes after them."], "band_gap_eV": {"HSE06": 4.21, "DD-r²SCAN": 5.54, "HISS": 5.39, "r²SCAN": 3.02}, "level_above_valence_band_eV": {"HSE06": 1.89, "DD-r²SCAN": 2.69, "HISS": 2.51, "r²SCAN": 1.29}, "distance_between_the_minima_u½Å": {"HSE06": 2.68, "DD-r²SCAN": 2.85, "HISS": 2.92, "r²SCAN": 1.23}, "longest_move_of_an_atom_Å": {"HSE06": 0.21, "DD-r²SCAN": 0.22, "HISS": 0.22, "r²SCAN": 0.1}, "part_of_each_relaxation_energy_from_ions_beyond_the_cell_eV": 0.3, "states": [{"charge": -2, "net_spin_μB": 1, "structure_in_HSE06": "One Li lies on a 6-fold site of Ga, with 5 O at 1.91 to 2.31 Å. One Zn lies on a 4-fold site of Ga, with 4 O at 1.89 to 1.98 Å. Those two atoms are 3.76 Å apart.", "relaxation_energy_eV": {"HSE06": 0.86, "DD-r²SCAN": 1.2, "HISS": 1.37, "r²SCAN": 0.52}, "phonon_energy_meV": {"HSE06": 31, "DD-r²SCAN": 33, "HISS": 33, "r²SCAN": 37}, "Huang_Rhys_factor": {"HSE06": 22.0, "DD-r²SCAN": 31.0, "HISS": 36.0, "r²SCAN": 9.8}}, {"charge": -3, "net_spin_μB": 0, "structure_in_HSE06": "One Li lies on a 6-fold site of Ga, with 6 O at 1.99 to 2.33 Å. One Zn lies on a 4-fold site of Ga, with 4 O at 1.90 to 1.95 Å. Those two atoms are 3.43 Å apart.", "relaxation_energy_eV": {"HSE06": 1.32, "DD-r²SCAN": 1.47, "HISS": 1.53, "r²SCAN": 0.59}, "phonon_energy_meV": {"HSE06": 36, "DD-r²SCAN": 37, "HISS": 37, "r²SCAN": 40}, "Huang_Rhys_factor": {"HSE06": 32.0, "DD-r²SCAN": 36.0, "HISS": 37.0, "r²SCAN": 11.0}}], "electron_capture": {"reaction": "Li_Ga–Zn_Ga(-2) + e⁻ → Li_Ga–Zn_Ga(-3)", "centre": "repulsive", "energy_released_eV": {"HSE06": 2.32, "DD-r²SCAN": 2.85, "HISS": 2.88, "r²SCAN": 1.73}, "Marcus's_barrier_eV": {"HSE06": 0.35, "DD-r²SCAN": 0.43, "HISS": 0.35, "r²SCAN": 0.62}, "emitted_light_eV": {"HSE06": 1.01, "DD-r²SCAN": 1.39, "HISS": 1.34, "r²SCAN": 1.14}, "its_width_at_0_K_eV": {"HSE06": 0.57, "DD-r²SCAN": 0.59, "HISS": 0.6, "r²SCAN": 0.45}, "absorbed_light_that_frees_the_carrier_eV": {"HSE06": 3.18, "DD-r²SCAN": 4.05, "HISS": 4.25, "r²SCAN": 2.25}, "direct_multiphonon_cross_section_at_300_K_cm²": {"HSE06": 2.9e-21, "DD-r²SCAN": 7.7e-23, "HISS": 1.6e-22, "r²SCAN": 9.6e-24}, "its_range_among_the_hybrids_in_decades": 1.6, "in_HSE06": {"coupling_eV_per_u½Å": 0.0056, "coupling_taken_at": "Li_Ga–Zn_Ga(-3)", "Sommerfeld_factor_at_300_K": 0.0013, "coefficient_at_300_K_cm³_per_s": 6.6e-14, "cross_section_cm²": {"150 K": 1e-22, "450 K": 2e-20}, "its_activation_energy_near_300_K_eV": 0.13}}, "hole_capture": {"reaction": "Li_Ga–Zn_Ga(-3) + h⁺ → Li_Ga–Zn_Ga(-2)", "centre": "attractive", "energy_released_eV": {"HSE06": 1.89, "DD-r²SCAN": 2.69, "HISS": 2.51, "r²SCAN": 1.29}, "barrier_rests_on_an_extended_curve_in": "DD-r²SCAN, HISS and r²SCAN", "barrier_on_the_curves_eV": {"HSE06": "not found, as the level stops moving", "HISS": "0.2 to 0.4, by where the extension begins"}, "Marcus's_barrier_eV": {"HSE06": 0.15, "DD-r²SCAN": 0.34, "HISS": 0.19, "r²SCAN": 0.24}, "emitted_light_eV": {"HSE06": 1.03, "DD-r²SCAN": 1.49, "HISS": 1.14, "r²SCAN": 0.77}, "its_width_at_0_K_eV": {"HSE06": 0.39, "r²SCAN": 0.41}, "absorbed_light_that_frees_the_carrier_eV": {"HSE06": 3.2, "DD-r²SCAN": 4.16, "HISS": 4.05, "r²SCAN": 1.88}, "doubts_on_the_cross_section": "An attractive centre often captures much faster through its hydrogen-like states.", "direct_multiphonon_cross_section_at_300_K_cm²": {"DD-r²SCAN": 1.1e-16, "r²SCAN": 2.4e-15}, "in_HSE06": {"coupling_eV_per_u½Å": 0.031, "coupling_taken_at": "Li_Ga–Zn_Ga(-2)", "Sommerfeld_factor_at_300_K": 84.0}}, "agreement_between_methods": {"the_level_lies": {"in the gap's lower half": "HSE06, DD-r²SCAN, HISS and r²SCAN"}, "the_lower_barrier_on_the_curves_is": {"the electron's": "DD-r²SCAN", "the hole's": "r²SCAN"}, "the_electron's_capture_is": {"inverted": "HSE06, DD-r²SCAN, HISS and r²SCAN"}, "the_hole's_capture_is": {"inverted": "HSE06, DD-r²SCAN, HISS and r²SCAN"}, "range_of_λ_among_the_hybrids_as_percent_of_its_mean": 28}, "atoms_in_HSE06": {"orbital_that_takes_the_carrier": "By Löwdin's projections at x = 0.5 and one k-point, which can make like atoms differ, it has 64% on O6 (mostly p), 6% on O7 (mostly p) and 5% on O10 (mostly p), and 2% on the half of the atoms that is furthest from the defect.", "bonds_and_near_distances_that_change_most_Å_from_-2_to_-3": ["O6–Li1 2.540 → 2.161", "O3–Li1 1.906 → 2.073", "Ga1–O6 2.057 → 1.903", "Ga2–O6 2.010 → 1.881", "O11–Ga1 2.134 → 2.217", "O6–Zn1 1.978 → 1.899"], "columns": "atom | place at x = 0, in Å from the defect's middle | move to x = 1, in Å | moments at x = 0 and 1, in μB | Bader charges likewise", "nearest_atoms": ["Li1 | 0.83 -0.79 -1.49 | -0.03 0.14 0.16 | 0.01 0.00 | 0.90 0.90", "Zn1 | -0.83 0.79 1.49 | 0.13 0.02 -0.11 | 0.03 0.00 | 1.35 1.34", "O1 | -1.78 -0.80 1.13 | 0.01 0.02 0.01 | 0.01 0.00 | -1.33 -1.34", "O2 | -0.24 0.82 3.29 | -0.02 0.00 -0.03 | 0.01 0.00 | -1.33 -1.34", "O3 | 1.26 -2.35 -2.51 | 0.00 0.03 0.02 | 0.00 0.00 | -1.37 -1.36", "O4 | -1.78 2.40 1.11 | 0.00 0.00 0.01 | 0.01 0.00 | -1.33 -1.34", "O5 | -1.12 -0.69 -1.62 | -0.03 -0.01 -0.03 | 0.01 0.00 | -1.34 -1.34", "O6 | 0.66 1.07 0.23 | 0.03 -0.10 -0.13 | 0.79 0.00 | -0.80 -1.35", "O7 | 1.22 0.92 -2.46 | 0.08 0.02 -0.07 | 0.03 0.00 | -1.35 -1.36", "O8 | 2.71 -0.68 -0.51 | 0.05 -0.04 0.02 | 0.01 0.00 | -1.35 -1.36", "O9 | 0.63 -2.37 0.19 | 0.00 -0.02 0.02 | 0.00 0.00 | -1.35 -1.35", "Ga1 | 0.81 2.36 -1.37 | 0.00 -0.11 0.07 | 0.01 0.00 | 2.04 2.04", "Ga2 | 2.57 0.78 0.79 | -0.13 0.01 -0.01 | 0.01 0.00 | 2.05 2.04", "O10 | 2.17 2.33 1.94 | 0.03 0.03 0.04 | 0.06 0.00 | -1.31 -1.35", "O11 | 0.62 3.88 0.11 | 0.00 0.04 0.03 | 0.01 0.00 | -1.34 -1.35"]}, "curves_in_HSE06": {"columns": "x | Q in u½Å | the cell's energy in eV above its own minimum, of Li_Ga–Zn_Ga(-2) | of Li_Ga–Zn_Ga(-3). Brackets mark a point that the curve leaves out, as one charge's electrons are changing their state there or before it, and a dash one that wasn't obtained.", "points": ["-1.72 | -4.62 | 2.601 | 6.594", "-1.27 | -3.39 | 1.400 | 4.733", "-0.83 | -2.23 | 0.603 | 3.199", "-0.42 | -1.13 | 0.152 | 1.984", "0.00 | 0.00 | 0.000 | 1.019", "0.25 | 0.67 | 0.050 | 0.586", "0.50 | 1.34 | 0.190 | 0.267", "0.75 | 2.01 | 0.377 | 0.068", "1.00 | 2.68 | 0.560 | 0.000", "1.36 | 3.65 | 0.871 | 0.152", "1.71 | 4.58 | (1.395) | 0.618", "2.05 | 5.50 | – | 1.424", "2.39 | 6.40 | – | 2.636"]}, "host_crystal": {"primitive_cell_Å": ["0.0000 3.0398 0.0000", "-1.3888 0.0000 5.6410", "6.1283 -1.5199 0.0022"], "supercell_matrix": [[-2, -2, -1], [-4, 1, 0], [1, -1, -2]], "nearest_image_Å": 12.6, "means_over_directions_in_r²SCAN": {"optical_permittivity": 3.78, "static_permittivity": 11.0, "mean_longitudinal_optical_phonon_meV": 80}, "masses_of_one_band_and_valley_in_HSE06": {"electron": {"density_of_states": 0.27, "harmonic_mean": 0.27}, "hole": {"density_of_states": 3.7, "harmonic_mean": 3.6}}}, "notes_on_the_results": {"notes_with_values_in_HSE06_unless_they_name_another_method": ["This Li_Ga–Zn_Ga(-2) lies 0.40 eV above the lowest that was found at that charge, and so is metastable. The level between the two charges' lowest states is at 2.29 eV from the valence band's edge.", "In the search for starts this pair at -2 and -3 lay above its separated parts at every Fermi level, so there it isn't bound, and would last only while they can't move.", "In HSE06 the level stops moving along the line before it reaches the valence band. An excited state, which an extended curve may follow, or other motions could still take it there, so this doesn't show that holes are captured slowly.", "In HSE06 the carrier moves to other atoms on the way to the valence band, and the curves follow it. Its first orbital might still reach the band.", "In DD-r²SCAN and HISS the carrier changes its orbital on the defect between the minima. The curves keep to one orbital, so barriers beyond that change are less sure.", "In HISS the range of the hole's barrier includes an extension from a point at which two orbitals seem to mix, which tends to be too high."]}, "run_times": ["HSE06 relaxation and search for lower electronic states in our DFT code, 4 runs (170 atoms): 27 to 40 s each on one H100.", "HSE06 in our DFT code: both charges' relaxations, the points of both curves, and the searches for lower electronic states (170 atoms): 207 s on one H100.", "HSE06 relaxation of the perfect supercell, and band edges in the primitive cell, in our DFT code (170 atoms): 19 s on one H200.", "HSE06 electron–phonon couplings with the band edges in our DFT code (170 atoms): 172 s on one H100.", "DD-r²SCAN in our DFT code: both charges' relaxations, the points of both curves, and the searches for lower electronic states (170 atoms): 264 s on one H100.", "DD-r²SCAN relaxation of the perfect supercell, and band edges in the primitive cell, in our DFT code (170 atoms): 17 s on one H200.", "HISS in our DFT code: both charges' relaxations, the points of both curves, and the searches for lower electronic states (170 atoms): 285 s on one H100.", "HISS relaxation of the perfect supercell, and band edges in the primitive cell, in our DFT code (170 atoms): 51 s on one H200.", "r²SCAN in our DFT code: both charges' relaxations, the points of both curves, and the searches for lower electronic states (170 atoms): 1,145 s on 32 vCPUs (AMD EPYC 9755).", "r²SCAN relaxation of the perfect supercell, and band edges in the primitive cell, in our DFT code (170 atoms): 20 s on 32 vCPUs (AMD EPYC)."]}